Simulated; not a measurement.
{"formula": "ZrNb3C4", "space_group": "R-3m", "property": "electric field gradients and quadrupole couplings", "method": {"name": "r²SCAN", "program": "dft", "known_error": "In our tests on 74 crystals, 83 quadrupole couplings of various elements lay typically 10% from the measured ones, and within 25% four times in five, though small ones can be far off."}, "caution": "Some of these results are doubtful; see the notes after them.", "structure": {"cell": {"a": 3.205, "c": 31.448}, "sites": [["Zr", "3a", 0, 0, 0], ["Nb", "3b", 0, 0, 0.5], ["Nb", "6c", 0, 0, 0.2482], ["C", "6c", 0, 0, 0.1259], ["C", "6c", 0, 0, 0.3778]], "relaxed_in": "r²SCAN", "starting_structure": "a calculated one from the Materials Project"}, "values": {"sites": null}, "ground_state": {"method": "r²SCAN", "program": "dft", "energy_above_hull_meV_per_atom": 9, "magnetic_order": "none"}, "notes_on_the_results": {"notes": ["The gradients are for atoms at rest. Vzz is the tensor's principal value of largest size, in 10²¹ V/m², and η its asymmetry. C_Q is the size of eQVzz/h, for ⁹³Nb, which has spin 9/2 and Q = −320 mb (Stone, IAEA, INDC(NDS)-0833, 2021). A site's number counts its element's sites in the structure's order. None is given as a value, since a gradient at Nb didn't settle.", "The gradient at Nb1 didn't settle, since its Vzz of about +0.21 changes by 0.06 on a coarser mesh of k-points.", "At Nb2, Vzz = −1.20 along c and η = 0, so ⁹³Nb has C_Q = 9.31 MHz and its highest NQR line at 1.55 MHz.", "By Löwdin's projections, Nb2's d orbitals hold 3.88 electrons, and dxy + dx²−y² − (dxz + dyz)/2 − dz² is −0.03, with z along the axis of Vzz. These counts move charge from anions to cations, so they compare only between sites with like neighbours, and to about 0.03 electron. A positive imbalance makes Vzz more positive, but uneven p orbitals, which aren't counted, often outweigh it.", "Vzz at other sites: Zr +0.98, C1 under 0.005 in size, C2 −0.10.", "At another element's site that isn't called unsure, a coarser mesh of k-points may change the gradient by up to a quarter, or by 0.04 × 10²¹ V/m² where it is small."]}, "run_times": {"this_property": ["r²SCAN single point with electric field gradients (8 atoms, 5,292 k-points): 7 s on 16 vCPUs (AMD EPYC).", "r²SCAN single point with electric field gradients (8 atoms, 2,000 k-points): 9 s on 4 vCPUs (AMD EPYC).", "r²SCAN single point (8 atoms, 1,024 k-points): 14 s on 4 vCPUs (Intel Xeon).", "Together these used 3.4 vCPU-minutes."]}}